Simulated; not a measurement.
{"compound": "HgCl2", "formula": "Cl2Hg", "g_per_mol": 271.5, "ligands_with_charges_guessed_from_their_bond_lengths": {"Cl": "[Cl-], bound by 1 Cl"}, "crystal": "The start is a measured structure (Wyckoff, 1963, Crystal Structures 1 306; COD 9009212). As it's used here, it's in Pnma and is made of molecules, with 4 Cl2Hg in a primitive cell.", "method": "Plane-wave PAW DFT in VASP 6.6.1, at 520 eV, without spin–orbit coupling. rev-vdW-DF2 relaxed the crystal, with its cell and in its starting symmetry unless a mode at Γ proved clearly unstable, and the free molecule. r²SCAN-D4, r²SCAN+rVV10 and, in all but the dearest crystals, PBE0-D4 are single points on those structures. The compound is taken to stay this crystal and to evaporate whole: melting, other crystal forms, the loss of a ligand and decomposition weren't calculated, so a value doesn't show that it can be sublimed. Each molecule is in a cube that keeps it over 9 Å from its images, with a dipole correction. The crystal's k-mesh is 4×3×2 for its energies, in a primitive cell of 4.3×6.0×12.7 Å. PBE0's exact exchange is cut off at 7 Å in both phases. No larger or smaller molecule was tried in the vapour. Every method shares rev-vdW-DF2's harmonic vibrations. The crystal has no thermal expansion or disorder, which overstates the entropy of sublimation and the pressure. The gas is ideal, with one conformer and any mirror image. Above its melting point the real pressure is the liquid's, which is lower. The vibrations come from finite differences, of 0.015 Å in the gas and 0.015 Å in the crystal, in a cell of 48 atoms at one k-point, with Phonopy and no dipole–dipole correction. Imaginary modes count as real, and none as under 8 cm⁻¹.", "known_errors": ["In a check against measurements, rev-vdW-DF2 met our marks for enthalpies and temperatures, but missed our mark for changes between like compounds. They're mostly halides, carbonyls, cyclopentadienyls and β-diketonates, with no amide or alkoxide. Some vibrations, single points and gases' shapes were redone after its first scores.", "On 69 measured crystals the enthalpy's mean error was 13% in rev-vdW-DF2, 13% in r²SCAN-D4, 19% in r²SCAN+rVV10 and 11% in PBE0-D4, with biases of +8%, +3%, +17% and +3%. Part of that is the measurements', as two of one compound differ by 13% on average, in the 39 that have several. In rev-vdW-DF2 the change between 92 like pairs was off by 14 kJ/mol (81% of its mean size), with the right sign in 40 of the 53 changes of 10 kJ/mol or more.", "On 29, the kelvins at which a measured pressure is reached were off by 8%, 12%, 8% and 12%, in that order of methods, and the pressures by a mean 1.0, 1.6, 1.0 and 1.7 powers of ten. For the 16 metal-organics, hypothetical packings included, log10 of the calculated pressure over the measured one averaged +1.2, +1.9, +0.1 and +2.4, and 9 M(acac)3's entropies of sublimation were 12 to 20% too high, which r²SCAN+rVV10's high enthalpies offset.", "Hypothetical packings were off by 24% in 25 enthalpies and 15% in 6 temperatures, in rev-vdW-DF2. The worst temperature, ZrBr4's, was off by -44%.", "A second DFT program, our DFT code, repeated 44 early crystals' static energies on the same structures. It differed by a mean 1.5% in r²SCAN+rVV10, but was always lower in rev-vdW-DF2: by 4 to 7% for compounds with carbon, and by up to 18% for halides.", "In small crystals, 680 eV (six tested) or finer grids (five) moved the static energies by 0.6% at most. Another 3 Å on the least vacuum and the mesh's least repeat (eleven) moved them by up to 0.3%, or 2% in SbI3. A larger cell for the vibrations moved six crystals' entropies by up to 1.6%, and their lowest optical modes by up to 7%, but in 39 whose first cell had forces of over 0.04 eV/Å it moved the entropy by up to 6%, and in 17 of those a low mode by 10 to 58%. ", "For a random 30 early molecules of over 35 atoms, a longer search of the gas's shapes, from another seed, gained at most 0.6 kJ/mol (0.3% of the static energy). "], "spin": {"net_unpaired_electrons": "0", "about": "No other spin of the crystal's own molecule was calculated."}, "sublimation": [{"change": "HgCl2, crystal → HgCl2, gas", "static_energy_kJ_per_mol": {"rev-vdW-DF2": 77.8, "r²SCAN-D4": 81.9, "r²SCAN+rVV10": 92.3, "PBE0-D4": 82.5, "range": "14.5 kJ/mol, 17% of their mean size"}, "enthalpy_at_298_K_kJ_per_mol": {"rev-vdW-DF2": 74.1, "r²SCAN-D4": 78.3, "r²SCAN+rVV10": 88.7, "PBE0-D4": 78.9, "range": "14.6 kJ/mol, 18% of their mean size"}, "entropy_at_298_K_and_1_bar_J_per_mol_K": 149, "zero_point_change_kJ_per_mol": -1.5}], "vapour_pressure_over_the_crystal": {"°C": [25, 50, 100, 150], "log10_Pa": {"rev-vdW-DF2": [-0.2, 0.8, 2.4, 3.6], "r²SCAN-D4": [-1.0, 0.1, 1.8, 3.1], "r²SCAN+rVV10": [-2.8, -1.6, 0.3, 1.8], "PBE0-D4": [-1.1, 0.0, 1.7, 3.0], "range": [2.6, 2.4, 2.1, 1.8]}, "K_at_which_it_is_133_Pa_(1_Torr)": {"rev-vdW-DF2": 364, "r²SCAN-D4": 385, "r²SCAN+rVV10": 437, "PBE0-D4": 388, "range": "73 K, 19% of their mean size"}}, "parts_of_the_first_static_energy_kJ_per_mol": {"parting_the_rigid_molecules_in_rev-vdW-DF2": 80.8, "their_relaxing_in_the_gas_in_rev-vdW-DF2": -3.1, "the_D4_term_of_r²SCAN-D4": 24.6, "the_D4_term_of_PBE0-D4": 59.0}, "in_rev-vdW-DF2": {"mean_bonds_Å": {"measured": {"Hg–Cl": 2.256}, "relaxed_crystal": {"Hg–Cl": 2.329}, "gas": {"Hg–Cl": 2.28}}, "crystal": {"density_g_per_cm3": 5.52, "short_contacts_between_molecules_Å": {"Cl···Cl": 3.25, "Hg···Cl": 3.35}, "lowest_optical_modes_at_Γ_cm-1": "5 15 21 28 31 32 33 33 41 45 51 73", "space_group": "Pnma", "hall_symbol": "-P 2ac 2n", "cell_Å_and_degrees": [12.672, 6.001, 4.296, 90.0, 90.0, 90.0], "fractional_sites": "Hg 0.6261 0.2500 0.4618; Cl 0.7707 0.2500 0.1271; Cl 0.4825 0.2500 0.8000"}, "gas": {"HgCl2": {"search": "The learned potential OrbMol-v2 relaxed 8 shaken starts, with any groups turned, and no other isomer tried. DFT relaxed the shape that it has in the crystal's start, and the potential's lowest. They ended within 0.3 kJ/mol.", "ligand_atoms_at_bonding_distance": "Hg has 2 Cl", "dipole_D": 0.0, "symmetry_within_0.3_Å": {"symmetry_number": 2}, "lowest_modes_cm-1": "96 96 334 388", "structure_Å": "Hg 0.000 0.000 0.000; Cl 1.423 -1.513 -0.941; Cl -1.423 1.515 0.939"}}}, "run_times": ["r²SCAN single point on a molecule, to choose its spin, in VASP (3 atoms): 39 s on 16 vCPUs (AMD EPYC).", "rev-vdW-DF2 relaxation of a crystal and its cell in VASP (12 atoms): 76 s on 16 vCPUs (AMD EPYC).", "rev-vdW-DF2 force constants of a crystal by finite differences in VASP (48 atoms): 310 s on 16 vCPUs (AMD EPYC).", "phonons and free energies from the force constants, in Phonopy (12 atoms): 3 s on 4 vCPUs (AMD EPYC).", "single points on a crystal, up to r²SCAN+rVV10, in VASP (12 atoms): 74 s on 16 vCPUs (AMD EPYC).", "single points on a crystal, up to PBE0, in VASP (12 atoms): 579 s on 16 vCPUs (AMD EPYC).", "rev-vdW-DF2 single point on a molecule in its crystal's shape, in VASP (3 atoms): 52 s on 16 vCPUs (AMD EPYC).", "a search of a molecule's shapes, with the learned potential OrbMol-v2 (3 atoms): 10 s on 8 vCPUs (AMD EPYC).", "rev-vdW-DF2 relaxation of a molecule in VASP, 2 runs (3 atoms): 117 to 142 s each on 16 vCPUs (AMD EPYC, Intel Xeon).", "rev-vdW-DF2 force constants of a molecule by finite differences in VASP (3 atoms): 438 s on 16 vCPUs (AMD EPYC).", "single points on a molecule, up to r²SCAN+rVV10, in VASP (3 atoms): 121 s on 16 vCPUs (AMD EPYC).", "single points on a molecule, up to PBE0, in VASP (3 atoms): 104 s on 16 vCPUs (AMD EPYC)."]}